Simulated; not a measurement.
{"formula": "Cu2(SeO3)2·H2O", "space_group": "P2_1/c", "property": "refractive index and optical absorption", "method": {"name": "r²SCAN by independent particles, moved to HSE06's gap, without excitons, local fields, phonons or spin–orbit coupling", "program": "dft", "known_error": "We have no test on magnets, and in our tests on 54 other crystals with direct gaps over 1.2 eV, it missed the refractive index measured below the gap by 3% on average."}, "notes": ["The onsets share the error of HSE06's gap. In our tests on nine magnetic oxides of copper, HSE06's gap was always wider than the measured one, by 1.4 eV on average.", "Coordinates of k are in the reciprocal axes of the conventional cell.", "The remaining notes are on the crystal's structure and ground state.", "r²SCAN binds monovalent Cu in oxides too weakly against divalent Cu and the metal, by about 0.1 eV for each Cu atom in our test against measurement. So it makes Cu₂O unstable against CuO and Cu, though the real one is stable.", "r²SCAN can choose the wrong magnetic order, or give one to a crystal that really has none."], "caution": "Some of these results are doubtful; see the notes after them.", "structure": {"cell": {"a": 8.442, "b": 7.461, "c": 10.501, "beta": 111.07}, "sites": [["Cu", "4e", 0.075, 0.1995, 0.0234], ["Cu", "4e", 0.3441, 0.2059, 0.3911], ["H", "4e", 0.1679, 0.5817, 0.105], ["H", "4e", 0.2733, 0.7547, 0.0787], ["Se", "4e", 0.0589, 0.5989, 0.7855], ["Se", "4e", 0.4858, 0.0612, 0.1686], ["O", "4e", 0.0299, 0.0193, 0.8788], ["O", "4e", 0.1214, 0.1248, 0.6729], ["O", "4e", 0.1284, 0.1, 0.3691], ["O", "4e", 0.1616, 0.6976, 0.0589], ["O", "4e", 0.3221, 0.1805, 0.0518], ["O", "4e", 0.3964, 0.0192, 0.2861], ["O", "4e", 0.4594, 0.648, 0.5953]], "relaxed_in": "r²SCAN", "starting_structure": "a measured one from the Crystallography Open Database"}, "values": {"refractive_index_at_long_wavelengths": 1.86, "electronic_permittivity": 3.46, "refractive_index_at_589_nm": 1.9, "refractive_index_at_589_nm_by_polarisation": {"at 32° from a": 1.84, "along b": 1.89, "at 11° from c": 1.98}, "birefringence_at_long_wavelengths": 0.124, "birefringence_at_589_nm": 0.141, "abbe_number": 25, "onset_of_direct_absorption_at_1_per_μm_eV": 3.73, "onset_above_band_gap_eV": 0.07, "onset_of_direct_absorption_at_10_per_μm_eV": 3.9, "direct_absorption_at_589_nm_per_μm": 0, "efficiency_of_an_ideal_solar_cell_0.5_μm_thick_by_direct_absorption_percent": 0.5}, "ground_state": {"method": "r²SCAN", "program": "dft", "energy_above_hull_meV_per_atom": 1, "magnetic_order": "ferrimagnetic", "kind_of_order_is_decided_in_this_method": false}, "notes_on_the_results": {"notes": ["Every transition is moved up by 2.55 eV, which makes the least direct gap 3.68 eV, as in HSE06. The band gap in HSE06 is 3.66 eV, and without phonons nothing is absorbed between the two.", "The transition across r²SCAN's least direct gap, at the zone-boundary point k = (0, 0.5, 0), is forbidden or nearly so: its Kane energy 2|p|²/m is under 0.01 eV. No transition at that point up to 3.0 eV higher has a mean Kane energy of 1 eV.", "Some polarisation reaches 1 per μm at 3.71 eV, and at 3.82 eV all of them do, a spread of 0.11 eV. The first polarisation lies at 31° from a and the last at 40° from a, 71° apart.", "Up to 11 eV, the mean ε₂, smoothed by 0.1 eV, has peaks of 1.3 at 4.0 eV, 1.5 at 5.3 eV, 1.6 at 6.5 eV and 3.8 at 9.1 eV.", "The shift exceeds the gap that it corrects, so the strength of the absorption near the edge is uncertain. Where that absorption is strong, the index is uncertain too, even at long wavelengths. In a magnet one shift for all transitions is crude, and those within an ion's own shell, which colour many such crystals, are missing. Local fields, which are strong in a molecule or a molecular ion, would lower the index most along its bonds, and can halve the birefringence.", "The remaining notes are on the crystal's structure and ground state.", "The magnetic order is undecided, since the lowest states are too close to rank with confidence.", "The gap depends on the order: in r²SCAN and on the same k-points, another state, with opposed spins and no net moment, has a gap that is 0.18 eV wider.", "Without a U, the gap in r²SCAN of a compound with moments on an open d shell can be several times too narrow."]}, "run_times": {"this_property": ["HSE06 single point with band energies (52 atoms, 18 k-points, bands at 7 k-points, spin-polarised): 3.0 min on 32 vCPUs (AMD EPYC).", "r²SCAN single point with independent-particle optics (52 atoms, 72 k-points, 36-point k-mesh for the optics, 370 bands, k·p interpolation between the k-points, spin-polarised): 3.5 min on 16 vCPUs (AMD EPYC).", "r²SCAN single point with independent-particle optics (52 atoms, 72 k-points, 1 k-point for the optics, 64 empty bands, spin-polarised): 4.2 min on 16 vCPUs (AMD EPYC).", "Together these used 3.6 vCPU-hours."]}}